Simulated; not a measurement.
{"formula": "Cu6SnWSe8", "space_group": "F-43m", "property": "surface energy and band edges", "of": {"face": "(3 1 1)", "terminations": ["half a plane of Se, with Cu3Sn at 0.40 Å beneath it as cut", "half a plane of Se, with 3 Cu at 1.24 Å beneath it as cut"]}, "method": {"name": "r²SCAN on a slab", "program": "dft"}, "notes": ["The cut leaves half of one plane on each side, and a face that ends in a whole plane can have very different values.", "The cut breaks 6.6 Cu–Se (2.41 to 2.43 Å) and 1.9 Sn–Se (2.57 Å) bonds per nm², besides 1.9 Cu–W (2.79 Å) contacts, for the two new faces together.", "The slab's two sides differ, so its energy and stress are their means, and any pair of numbers is in the order of the terminations.", "The slab is bare and stoichiometric. A learned potential (PET-OMat) chose its cut.", "The values leave out spin–orbit coupling.", "The remaining notes are on the crystal's structure and ground state.", "r²SCAN puts Cu's and Ag's filled d levels too high, so such a compound's gap is typically 0.6 to 1.1 eV too narrow, and can close."], "caution": "Some of these results are doubtful; see the notes after them.", "structure": {"cell": {"a": 11.293}, "sites": [["Cu", "24f", 0.2468, 0, 0], ["Sn", "4c", 0.25, 0.25, 0.25], ["W", "4a", 0, 0, 0], ["Se", "16e", 0.3816, 0.3816, 0.3816], ["Se", "16e", 0.8775, 0.8775, 0.8775]], "relaxed_in": "r²SCAN", "starting_structure": "a calculated one from the Open Quantum Materials Database", "slab": {"atoms": 96, "thickness_A": 20.4, "surface_cell": {"a": 7.99, "b": 13.83, "gamma": 106.8}}}, "values": {"mean_surface_energy_J_per_m2": null, "ionisation_energy_eV": null, "electron_affinity_eV": null}, "ground_state": {"method": "r²SCAN", "program": "dft", "energy_above_hull_meV_per_atom": 0, "magnetic_order": "none"}, "notes_on_the_results": {"notes": ["As cut, the slab seems to have an electric field inside, from a polar cut or from charge that passes between its sides, and it wasn't relaxed. Another termination of this face needn't have one. Such a field tilts a slab's levels, and makes its energy depend on its thickness. So its figures are unreliable, and none is given as a value.", "The remaining notes are on the crystal's structure and ground state.", "The ground state's band edges weren't searched for again with spin–orbit coupling, so its gap with that may be too wide."], "on_the_method": {"known_error": "None applies, since it gives no value."}}, "run_times": {"this_property": ["The learned potential PET-OMat, first guess at the structure, which DFT may not use (16 atoms): 11 s on 4 vCPUs (AMD EPYC).", "The learned potential PET-OMat, screening and relaxations of candidate slabs, 5 runs (at most 128 atoms): from 88 s (1 face) to 4.2 min (7 faces) on 16 vCPUs, summing to 12 min.", "r²SCAN relaxation in a fixed cell, 5 runs (cell with vacuum): from 34 s (48 atoms, 6 k-points, 6 steps) to 5.2 min (64 atoms, 15 k-points, 5 steps) on 16 vCPUs, summing to 17 min.", "r²SCAN single point, 21 runs: from 14 s (16 atoms, 104 k-points) to 14 min (96 atoms, 28 k-points, cell with vacuum) on 16 vCPUs, summing to 77 min.", "r²SCAN single point, 4 runs (16 atoms): from 52 s (96 k-points) to 4.5 min (490 k-points) on 4 vCPUs (Intel Xeon), summing to 9.2 min.", "r²SCAN single point with band energies (80 atoms, 12 k-points, bands at 14 k-points, cell with vacuum): 2.1 min on 16 vCPUs (AMD EPYC).", "r²SCAN single point with band energies (16 atoms, 4×4×4 k-mesh, bands at 1 k-point): 17 s on 4 vCPUs (Intel Xeon).", "HSE06 single point (16 atoms, 4×4×4 k-mesh): 47 s on 16 vCPUs (AMD EPYC).", "HSE06 single point, 2 runs (6 k-points, cell with vacuum): 7.3 min (48 atoms) and 20 min (64 atoms) on 16 vCPUs (Intel Xeon).", "Together these used 37 vCPU-hours.", "These runs were for 6 cuts of its faces together."]}}